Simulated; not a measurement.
{"formula": "Cs2Na2B10O17", "space_group": "C2/c", "property": "refractive index and optical absorption", "method": {"name": "r²SCAN by independent particles, moved to HSE06's gap, without excitons, local fields, phonons or spin–orbit coupling", "program": "dft", "known_error": "In our tests on 54 crystals with direct gaps over 1.2 eV, it missed the refractive index measured below the gap by 3% on average, while Abbe numbers were about a quarter too high, and absorption near the edge was often only half the measured."}, "notes": ["The onsets share the error of HSE06's gap. In our tests on 19 crystals other than halides to which it gave over 6 eV, HSE06 missed the measured gap, mostly an edge of absorption, by 0.65 eV on average, and was usually too narrow.", "The remaining notes are on the crystal's structure and ground state.", "The gap in r²SCAN is typically 20 to 30% too narrow, by our tests."], "values": {"refractive_index_at_long_wavelengths": 1.55, "electronic_permittivity": 2.42, "refractive_index_at_589_nm": 1.57, "refractive_index_at_589_nm_by_polarisation": {"at 34° from a": 1.53, "along b": 1.57, "at 18° from c": 1.59}, "birefringence_at_long_wavelengths": 0.057, "birefringence_at_589_nm": 0.059, "abbe_number": 79, "onset_of_direct_absorption_at_1_per_μm_eV": 7.41, "onset_above_band_gap_eV": 0.95, "onset_of_direct_absorption_at_10_per_μm_eV": 8.26, "direct_absorption_at_589_nm_per_μm": 0, "efficiency_of_an_ideal_solar_cell_0.5_μm_thick_by_direct_absorption_percent": 0.0}, "structure": {"cell": {"a": 21.751, "b": 6.574, "c": 11.062, "beta": 105.41}, "sites": [["Cs", "8f", 0.0616, 0.1929, 0.0977], ["Na", "8f", 0.2339, 0.0405, 0.184], ["B", "8f", 0.0558, 0.2994, 0.7381], ["B", "8f", 0.1463, 0.3204, 0.6434], ["B", "8f", 0.1566, 0.1365, 0.8523], ["B", "8f", 0.168, 0.2221, 0.4396], ["B", "8f", 0.1814, 0.4273, 0.007], ["O", "4e", 0, 0.6119, 0.25], ["O", "8f", 0.0791, 0.3621, 0.6422], ["O", "8f", 0.0853, 0.1565, 0.8226], ["O", "8f", 0.1462, 0.1761, 0.5404], ["O", "8f", 0.1733, 0.0818, 0.3533], ["O", "8f", 0.1747, 0.4825, 0.1216], ["O", "8f", 0.1818, 0.2262, 0.979], ["O", "8f", 0.1822, 0.2333, 0.7596], ["O", "8f", 0.185, 0.4222, 0.4201]], "relaxed_in": "r²SCAN", "starting_structure": "a measured one from the Crystallography Open Database"}, "ground_state": {"method": "r²SCAN", "program": "dft", "energy_above_hull_meV_per_atom": 0, "magnetic_order": "none"}, "notes_on_the_results": {"notes": ["Every transition is moved up by 1.07 eV, which makes the least direct gap 6.50 eV, as in HSE06. The band gap in HSE06 is 6.46 eV, and without phonons nothing is absorbed between the two.", "The transition across r²SCAN's least direct gap, at Γ, is weak: its Kane energy 2|p|²/m is 0.04 eV, as a mean over polarisations. The first transition at that point whose mean Kane energy is 1 eV or more lies 2.27 eV higher.", "Direct absorption that is under 1 per μm, but can still matter in a thick piece, begins at the least direct gap of 6.50 eV.", "Some polarisation reaches 1 per μm at 7.32 eV, and at 7.54 eV all of them do, a spread of 0.22 eV. The first polarisation lies at 25° from c and the last at 44° from c, 69° apart.", "Up to 13 eV, the mean ε₂, smoothed by 0.1 eV, has a peak of 2.0 at 11.1 eV."]}, "run_times": {"this_property": ["HSE06 single point with band energies (62 atoms, 9 k-points, bands at 5 k-points): 45 s on 16 vCPUs (Intel Xeon).", "r²SCAN single point with independent-particle optics (62 atoms, 30 k-points, 338 bands, k·p interpolation between the k-points): 6.8 min on 4 vCPUs (Intel Xeon Platinum 8488C).", "r²SCAN single point with independent-particle optics (62 atoms, 30 k-points, 1 k-point for the optics, 110 empty bands): 31 s on 16 vCPUs (AMD EPYC).", "Together these used 47 vCPU-minutes."]}}